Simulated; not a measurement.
{"formula": "C4H16N10O6Se", "space_group": "P-1", "property": "electric field gradients and quadrupole couplings", "method": {"name": "r²SCAN+rVV10", "program": "dft", "known_error": "In our tests on 74 crystals, 83 quadrupole couplings of various elements lay typically 10% from the measured ones, and within 25% four times in five, though small ones can be far off."}, "notes": ["The gradients are for atoms at rest. Vzz is the tensor's principal value of largest size. A coupling is the size of eQVzz/h, for the isotope's tabulated quadrupole moment Q (Stone, IAEA, INDC(NDS)-0833, 2021). A site's number counts its element's sites in the structure's order.", "Our tests had no ²H, and no ¹⁴N in a molecule. Where water or a CH₃, NH₃ or NH₄ group turns, a measured coupling is an average, and can be far smaller.", "The remaining notes are on the crystal's structure and ground state.", "In a crystal of molecules, the gap in r²SCAN+rVV10 was typically 35 to 45% narrower than by G₀W₀ in our tests."], "caution": "Some of these results are doubtful; see the notes after them.", "structure": {"cell": {"a": 6.076, "b": 6.201, "c": 17.89, "alpha": 95.85, "beta": 99.81, "gamma": 96.73}, "sites": [["C", "2i", 0.0746, 0.2757, 0.0652], ["C", "2i", 0.2248, 0.7766, 0.026], ["C", "2i", 0.2759, 0.226, 0.4832], ["C", "2i", 0.4302, 0.7136, 0.4229], ["H", "2i", 0.0231, 0.7718, 0.1122], ["H", "2i", 0.0637, 0.7799, 0.5293], ["H", "2i", 0.0484, 0.1896, 0.3854], ["H", "2i", 0.0641, 0.0253, 0.2575], ["H", "2i", 0.1158, 0.2905, 0.1816], ["H", "2i", 0.1447, 0.6379, 0.3424], ["H", "2i", 0.2497, 0.7073, 0.9079], ["H", "2i", 0.2745, 0.1923, 0.2919], ["H", "2i", 0.2398, 0.2941, 0.6006], ["H", "2i", 0.315, 0.7039, 0.6908], ["H", "2i", 0.3644, 0.337, 0.1457], ["H", "2i", 0.4037, 0.9558, 0.7191], ["H", "2i", 0.3901, 0.7007, 0.3066], ["H", "2i", 0.465, 0.8102, 0.1213], ["H", "2i", 0.4351, 0.2163, 0.9651], ["H", "2i", 0.491, 0.1971, 0.4007], ["O", "2i", 0.0182, 0.2335, 0.7957], ["O", "2i", 0.1099, 0.1742, 0.2842], ["O", "2i", 0.1694, 0.4251, 0.6827], ["O", "2i", 0.3295, 0.597, 0.8276], ["O", "2i", 0.4202, 0.829, 0.6839], ["O", "2i", 0.4447, 0.2131, 0.7739], ["N", "2i", 0.0387, 0.7709, 0.0556], ["N", "2i", 0.0671, 0.1924, 0.4435], ["N", "2i", 0.1548, 0.262, 0.0012], ["N", "2i", 0.1574, 0.7498, 0.9492], ["N", "2i", 0.1928, 0.3102, 0.1362], ["N", "2i", 0.3162, 0.6627, 0.3512], ["N", "2i", 0.3446, 0.735, 0.4855], ["N", "2i", 0.3373, 0.2588, 0.5604], ["N", "2i", 0.4363, 0.8117, 0.0634], ["N", "2i", 0.4664, 0.2303, 0.4561], ["Se", "2i", 0.2396, 0.3668, 0.7711]], "relaxed_in": "r²SCAN+rVV10", "starting_structure": "a measured one from the Crystallography Open Database"}, "values": {"sites": {"C1": {"Vzz_1e21_V_per_m2": -1.68, "asymmetry": 0.31}, "C2": {"Vzz_1e21_V_per_m2": 1.24, "asymmetry": 0.79}, "C3": {"Vzz_1e21_V_per_m2": 1.25, "asymmetry": 0.86}, "C4": {"Vzz_1e21_V_per_m2": -1.73, "asymmetry": 0.26}, "H1": {"Vzz_1e21_V_per_m2": 2.63, "asymmetry": 0.24, "isotope": "2H", "quadrupole_coupling_size_MHz": 0.182, "highest_NQR_line_MHz": 0.147}, "H2": {"Vzz_1e21_V_per_m2": 3.06, "asymmetry": 0.21, "isotope": "2H", "quadrupole_coupling_size_MHz": 0.211, "highest_NQR_line_MHz": 0.17}, "H3": {"Vzz_1e21_V_per_m2": 2.97, "asymmetry": 0.21, "isotope": "2H", "quadrupole_coupling_size_MHz": 0.205, "highest_NQR_line_MHz": 0.165}, "H4": {"Vzz_1e21_V_per_m2": 3.39, "asymmetry": 0.12, "isotope": "2H", "quadrupole_coupling_size_MHz": 0.234, "highest_NQR_line_MHz": 0.183}, "H5": {"Vzz_1e21_V_per_m2": 3.36, "asymmetry": 0.2, "isotope": "2H", "quadrupole_coupling_size_MHz": 0.232, "highest_NQR_line_MHz": 0.186}, "H6": {"Vzz_1e21_V_per_m2": 3.18, "asymmetry": 0.2, "isotope": "2H", "quadrupole_coupling_size_MHz": 0.22, "highest_NQR_line_MHz": 0.176}, "H7": {"Vzz_1e21_V_per_m2": 2.71, "asymmetry": 0.2, "isotope": "2H", "quadrupole_coupling_size_MHz": 0.187, "highest_NQR_line_MHz": 0.149}, "H8": {"Vzz_1e21_V_per_m2": 3.58, "asymmetry": 0.09, "isotope": "2H", "quadrupole_coupling_size_MHz": 0.248, "highest_NQR_line_MHz": 0.191}, "H9": {"Vzz_1e21_V_per_m2": 2.77, "asymmetry": 0.18, "isotope": "2H", "quadrupole_coupling_size_MHz": 0.191, "highest_NQR_line_MHz": 0.152}, "H10": {"Vzz_1e21_V_per_m2": 3.55, "asymmetry": 0.1, "isotope": "2H", "quadrupole_coupling_size_MHz": 0.245, "highest_NQR_line_MHz": 0.19}, "H11": {"Vzz_1e21_V_per_m2": 3.13, "asymmetry": 0.2, "isotope": "2H", "quadrupole_coupling_size_MHz": 0.216, "highest_NQR_line_MHz": 0.173}, "H12": {"Vzz_1e21_V_per_m2": 3.38, "asymmetry": 0.12, "isotope": "2H", "quadrupole_coupling_size_MHz": 0.234, "highest_NQR_line_MHz": 0.182}, "H13": {"Vzz_1e21_V_per_m2": 3.28, "asymmetry": 0.19, "isotope": "2H", "quadrupole_coupling_size_MHz": 0.227, "highest_NQR_line_MHz": 0.181}, "H14": {"Vzz_1e21_V_per_m2": 3.04, "asymmetry": 0.21, "isotope": "2H", "quadrupole_coupling_size_MHz": 0.21, "highest_NQR_line_MHz": 0.169}, "H15": {"Vzz_1e21_V_per_m2": 2.91, "asymmetry": 0.22, "isotope": "2H", "quadrupole_coupling_size_MHz": 0.201, "highest_NQR_line_MHz": 0.162}, "H16": {"Vzz_1e21_V_per_m2": 2.63, "asymmetry": 0.21, "isotope": "2H", "quadrupole_coupling_size_MHz": 0.182, "highest_NQR_line_MHz": 0.146}, "O1": {"Vzz_1e21_V_per_m2": 17.0, "asymmetry": 0.12, "isotope": "17O", "quadrupole_coupling_size_MHz": 10.5, "highest_NQR_line_MHz": 3.15}, "O2": {"Vzz_1e21_V_per_m2": -12.5, "asymmetry": 0.9, "isotope": "17O", "quadrupole_coupling_size_MHz": 7.72, "highest_NQR_line_MHz": 2.07}, "O3": {"Vzz_1e21_V_per_m2": 16.8, "asymmetry": 0.08, "isotope": "17O", "quadrupole_coupling_size_MHz": 10.4, "highest_NQR_line_MHz": 3.11}, "O4": {"Vzz_1e21_V_per_m2": 17.4, "asymmetry": 0.05, "isotope": "17O", "quadrupole_coupling_size_MHz": 10.7, "highest_NQR_line_MHz": 3.22}, "O5": {"Vzz_1e21_V_per_m2": -13.0, "asymmetry": 0.81, "isotope": "17O", "quadrupole_coupling_size_MHz": 8.06, "highest_NQR_line_MHz": 2.2}, "O6": {"Vzz_1e21_V_per_m2": 16.8, "asymmetry": 0.05, "isotope": "17O", "quadrupole_coupling_size_MHz": 10.4, "highest_NQR_line_MHz": 3.11}, "N1": {"Vzz_1e21_V_per_m2": -8.69, "asymmetry": 0.74, "Vzz_axis": "along b", "isotope": "14N", "quadrupole_coupling_size_MHz": 4.29, "highest_NQR_line_MHz": 4.02}, "N2": {"Vzz_1e21_V_per_m2": -8.08, "asymmetry": 0.48, "Vzz_axis": "at 83° to the line to its nearest atom, an H", "isotope": "14N", "quadrupole_coupling_size_MHz": 4.0, "highest_NQR_line_MHz": 3.48}, "N3": {"Vzz_1e21_V_per_m2": 10.3, "asymmetry": 0.06, "Vzz_axis": "at 57° to its shortest bond (to C)", "isotope": "14N", "quadrupole_coupling_size_MHz": 5.08, "highest_NQR_line_MHz": 3.88}, "N4": {"Vzz_1e21_V_per_m2": -7.13, "asymmetry": 0.46, "Vzz_axis": "at 85° to the line to its nearest atom, an H", "isotope": "14N", "quadrupole_coupling_size_MHz": 3.52, "highest_NQR_line_MHz": 3.05}, "N5": {"Vzz_1e21_V_per_m2": -8.7, "asymmetry": 0.4, "Vzz_axis": "at 87° to the line to its nearest atom, an H", "isotope": "14N", "quadrupole_coupling_size_MHz": 4.3, "highest_NQR_line_MHz": 3.65}, "N6": {"Vzz_1e21_V_per_m2": -8.52, "asymmetry": 0.42, "Vzz_axis": "at 82° to the line to its nearest atom, an H", "isotope": "14N", "quadrupole_coupling_size_MHz": 4.21, "highest_NQR_line_MHz": 3.6}, "N7": {"Vzz_1e21_V_per_m2": 10.1, "asymmetry": 0.11, "Vzz_axis": "at 57° to its shortest bond (to C)", "isotope": "14N", "quadrupole_coupling_size_MHz": 4.99, "highest_NQR_line_MHz": 3.88}, "N8": {"Vzz_1e21_V_per_m2": -7.09, "asymmetry": 0.44, "Vzz_axis": "at 86° to the line to its nearest atom, an H", "isotope": "14N", "quadrupole_coupling_size_MHz": 3.5, "highest_NQR_line_MHz": 3.01}, "N9": {"Vzz_1e21_V_per_m2": -7.94, "asymmetry": 0.49, "Vzz_axis": "at 82° to the line to its nearest atom, an H", "isotope": "14N", "quadrupole_coupling_size_MHz": 3.92, "highest_NQR_line_MHz": 3.42}, "N10": {"Vzz_1e21_V_per_m2": -8.57, "asymmetry": 0.76, "Vzz_axis": "at 87° to the line to its nearest atom, an H", "isotope": "14N", "quadrupole_coupling_size_MHz": 4.23, "highest_NQR_line_MHz": 3.98}, "Se": {"Vzz_1e21_V_per_m2": 0.79, "asymmetry": 0.07}}}, "ground_state": {"method": "r²SCAN+rVV10", "program": "dft", "energy_above_hull_meV_per_atom": 175, "magnetic_order": "none"}, "notes_on_the_results": {"notes": ["By Löwdin's projections, N3's p orbital along the axis of Vzz holds 0.96 electrons, and the two across it 1.46 each on average; N5's p orbital along the axis of Vzz holds 1.71 electrons, and the two across it 1.29 each on average; N7's p orbital along the axis of Vzz holds 0.96 electrons, and the two across it 1.46 each on average. These counts move charge from anions to cations, so they compare only between sites with like neighbours, and to about 0.03 electron. In our tests such counts followed large changes of a gradient, but not always those of about 10%.", "Where the asymmetry is near 1, Vzz's sign and axis say little."]}, "run_times": {"this_property": ["r²SCAN+rVV10 single point with electric field gradients (74 atoms, 60 k-points): 44 s on 16 vCPUs (Intel Xeon).", "r²SCAN+rVV10 single point (74 atoms, 60 k-points): 71 s on 16 vCPUs (Intel Xeon).", "Together these used 31 vCPU-minutes."]}}